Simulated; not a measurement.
{"formula": "Y3CoRh", "space_group": "P2_1/m", "property": "Bader charges", "method": {"name": "r²SCAN, with Bader's analysis of the density", "program": "our DFT code", "known_error": "In our tests on over 100 crystals, our DFT code's and VASP's mean charges of an element differed by 0.01 e in the median, and by about 0.3 e at most, in perchlorates, where our DFT code's match a calculation with all the electrons."}, "notes": ["Sites are numbered by element in the order of the structure's list, and are given only where an element's atoms differ by 0.05 e or more.", "A Bader charge is not an oxidation state: in a salt it's usually smaller, and in an alloy it also counts how the atoms share the space.", "Our own script averages the atoms' charges, and gives any maximum of the density on a bond between two like atoms of a non-metal or metalloid to those atoms.", "Electrons between the atoms, as in an electride, count as an atom's unless the density has a maximum there.", "The remaining notes are on the crystal's structure and ground state.", "r²SCAN puts the magnetic metals Cr, Fe and Co too low in energy beside many of their compounds, so one that has been made can seem unstable, most of all where that element is among its competing phases.", "r²SCAN can give a metal moments that are too large, or that the real one lacks, and can choose the wrong order."], "structure": {"cell": {"a": 7.602, "b": 3.927, "c": 8.291, "beta": 110.38}, "sites": [["Y", "2e", 0.0994, 0.25, 0.2328], ["Y", "2e", 0.3065, 0.25, 0.9244], ["Y", "2e", 0.6354, 0.25, 0.3998], ["Co", "2e", 0.0413, 0.25, 0.5628], ["Rh", "2e", 0.6368, 0.25, 0.811]], "relaxed_in": "r²SCAN", "starting_structure": "a calculated one from the Alexandria database"}, "values": {"mean_charges_e": {"Y": 1.41, "Co": -1.47, "Rh": -2.75}, "charges_of_unlike_sites_e": {"Y1": 1.42, "Y2": 1.3, "Y3": 1.5}, "mean_basin_volumes_Å3": {"Y": 18.4, "Co": 23.7, "Rh": 37.2}}, "ground_state": {"method": "r²SCAN", "program": "our DFT code", "energy_above_hull_meV_per_atom": 40, "magnetic_order": "antiferromagnetic"}, "run_times": {"this_property": ["Our DFT code, r²SCAN single point with Bader charges (20 atoms, 192 k-points, spin-polarised): 98 s on 16 vCPUs (AMD EPYC)."]}}